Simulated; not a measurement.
{"formula": "La6RuAu5", "space_group": "Immm", "property": "Bader charges", "method": {"name": "r²SCAN, with Bader's analysis of the density", "program": "our DFT code", "known_error": "In our tests on over 100 crystals, our DFT code's and VASP's mean charges of an element differed by 0.01 e in the median, and by about 0.3 e at most, in perchlorates, where our DFT code's match a calculation with all the electrons."}, "notes": ["Sites are numbered by element in the order of the structure's list, and are given only where an element's atoms differ by 0.05 e or more.", "A Bader charge is not an oxidation state: in a salt it's usually smaller, and in an alloy it also counts how the atoms share the space.", "Our own script averages the atoms' charges, and gives any maximum of the density on a bond between two like atoms of a non-metal or metalloid to those atoms.", "Electrons between the atoms, as in an electride, count as an atom's unless the density has a maximum there.", "The values leave out spin–orbit coupling."], "values": {"mean_charges_e": {"La": 1.41, "Ru": -1.67, "Au": -1.36}, "charges_of_unlike_sites_e": {"La1": 1.35, "La2": 1.44}, "mean_basin_volumes_Å3": {"La": 22.3, "Ru": 28.3, "Au": 29.8}}, "structure": {"cell": {"a": 5.247, "b": 7.445, "c": 15.925}, "sites": [["La", "4g", 0, 0.2312, 0], ["La", "8l", 0, 0.2602, 0.3428], ["Ru", "2b", 0, 0.5, 0.5], ["Au", "2c", 0.5, 0.5, 0], ["Au", "4i", 0, 0, 0.1854], ["Au", "4j", 0.5, 0, 0.3307]], "relaxed_in": "r²SCAN", "starting_structure": "a calculated one from the Alexandria database"}, "ground_state": {"method": "r²SCAN", "program": "our DFT code", "energy_above_hull_meV_per_atom": 73, "magnetic_order": "none"}, "run_times": {"this_property": ["Our DFT code, r²SCAN single point with Bader charges (12 atoms, 320 k-points): 22 s on 16 vCPUs (AMD EPYC)."]}}